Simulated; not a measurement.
{"formula": "Sc6PdZn3", "space_group": "P2_1/m", "property": "magnetic ground state among collinear orders", "method": {"name": "r²SCAN", "program": "dft", "known_error": "On metals with no moment on V to Ni or in an f shell in our tests, it told rightly whether a magnet has a net moment or is an antiferromagnet in 4 of 7, gave moments to 7 of 18 that have no magnetic order, and made weak magnets' moments several times too large. Its competing phases and elements may have used any of our builds. Put on one zero, their energies agreed within 0.13 meV per atom in nine of ten, but about one magnetic run in fifty ended in another state."}, "notes": ["The moments are spins alone, and a site's is that within a sphere whose radius is about 0.4 of its atom's shortest bond.", "A label such as Sc1 counts that element's sites, in the structure's order.", "The polarisation is averaged over about 0.1 eV."], "caution": "Some of these results are doubtful; see the notes after them.", "structure": {"cell": {"a": 8.29, "b": 4.759, "c": 10.418, "beta": 108.45}, "sites": [["Sc", "2e", 0.0325, 0.25, 0.4107], ["Sc", "2e", 0.2542, 0.25, 0.0004], ["Sc", "2e", 0.3701, 0.25, 0.3405], ["Sc", "2e", 0.3897, 0.25, 0.6304], ["Sc", "2e", 0.661, 0.25, 0.1837], ["Sc", "2e", 0.8413, 0.25, 0.8304], ["Pd", "2e", 0.5478, 0.25, 0.903], ["Zn", "2e", 0.1012, 0.25, 0.7158], ["Zn", "2e", 0.7282, 0.25, 0.5268], ["Zn", "2e", 0.9776, 0.25, 0.1256]], "relaxed_in": "r²SCAN", "starting_structure": "a calculated one from the Alexandria database"}, "values": {"magnetic_order": "ferromagnetic", "kind_of_order_is_decided_in_this_method": false, "net_moment_μB_per_formula_unit": 1.0, "magnetisation_T": 0.06, "site_moments_μB": {"Sc1": 0.13, "Sc3": 0.22, "Sc4": 0.13, "Sc5": 0.05, "Sc6": 0.06}, "spin_polarisation_at_fermi_level_percent": 9, "list_of_orders": [{"order": "parallel spins", "energy_meV_per_magnetic_atom": 0}, {"order": "spins opposed in all of the Sc3–Sc3 pairs at 8.13 Å and all at 8.20 Å", "energy_meV_per_magnetic_atom": 1.3}, {"order": "spins opposed in all of the Sc3–Sc3 pairs at 8.13 Å and none at 8.20 Å", "energy_meV_per_magnetic_atom": 2.0}, {"order": "spins opposed in none of the Sc3–Sc3 pairs at 8.13 Å and all at 8.20 Å", "energy_meV_per_magnetic_atom": 3.2}]}, "ground_state": {"method": "r²SCAN", "program": "dft", "energy_above_hull_meV_per_atom": 67}, "notes_on_the_results": {"notes": ["By their coarse meshes of k-points, the list's energies can be several meV off.", "The magnetic order is undecided, since the lowest states are too close to rank with confidence. One of them has opposed spins and no net moment, and the values are for another. DFT often gives a metal weak moments that the real one lacks, so this one's may not be real.", "No state is clearly lower than this one, of those found from ten collinear starts. The list's distances and energies, per magnetic atom, are from rougher runs with fewer k-points, on the structure relaxed from parallel spins. With the full k-points, and relaxed only where that promised a gain, the best other state (spins opposed in all of the pairs at 8.13 Å and none at 8.20 Å) lies 1.9 meV per magnetic atom higher. The list leaves out the state without moments, which lies at +6.2. One rougher run, whose opposed spins are slight within the atomic spheres, ended 0.2 meV per magnetic atom above parallel spins, and isn't counted among the other states. The atoms that count as magnetic here are half of the Sc."]}}